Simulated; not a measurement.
{"formula": "GaAs", "space_group": "F-43m", "property": "point defect", "of": {"defect": "Mn on Ga's site"}, "method": {"name": "r²SCAN supercell at one k-point, searched from several starting structures in PBEsol, corrected for its size, and set against HSE06's band edges, with the energies of the states that are stable or nearly so from a larger supercell of 128 atoms", "program": "VASP 6.6.1, with our DFT code for the band edges and the permittivity, and pydefect 0.10.1 for the correction", "known_error": "Twenty-nine levels of Ti to Cu, nearly all in tetrahedral semiconductors, were 0.2 eV from measured ones on average, but both in gaps of over 3.5 eV were 0.8 too high; formation energies were 0.5 eV off for Schottky and Frenkel pairs, nearly all in halides, and a like calculation of neutral oxygen vacancies was 0.8 eV off; those tests had no larger supercell."}, "notes": ["Where Mn has a partly filled d or f shell, its levels are less sure, since r²SCAN misplaces such a shell.", "Only the nearest neighbours are listed, so longer bonds may be left out."], "caution": "Some of these results are doubtful; see the notes after them.", "values": {"host_band_gap_eV": 1.35, "stable_charges": [0, -1], "transition_levels": [{"charges": "0/-1", "above_valence_band_eV": 0.24, "below_conduction_band_eV": 1.11}], "formation_energy_with_fermi_level_at_valence_band_top_eV": {"0": 1.03, "-1": 1.28}, "formation_energy_with_fermi_level_in_mid_gap_eV": 0.6, "growth_for_these_energies": {"favours_the_defect": "most", "chemical_potentials_from_elements_at_0_K_eV": {"Mn": -0.89, "Ga": -0.91}, "in_equilibrium_with": ["solid MnAs from the Materials Project"]}, "unpaired_electrons": {"0": 4, "-1": 5}}, "measured": ["Measured on GaAs (F-43m): defect level above the valence band 113 meV (for Mn, acceptor, neutral ground state, bulk).", "Measured on GaAs (F-43m): defect level above the valence band 0.11232 eV (for Mn, acceptor, infrared absorption).", "Measured on GaAs (F-43m): defect level above the valence band 110 meV (for Mn, acceptor, approximate).", "Measured on GaAs (zincblende, F-43m): defect level above the valence band 0.11 eV (for Mn, acceptor, Ga site).", "Measured on GaAs (zincblende, F-43m): defect level above the valence band 0.1 eV (for Mn, acceptor)."], "structure": {"cell": {"a": 5.666}, "sites": [["Ga", "4a", 0, 0, 0], ["As", "4c", 0.25, 0.25, 0.25]], "relaxed_in": "r²SCAN", "starting_structure": "a measured one from the Crystallography Open Database"}, "ground_state": {"method": "r²SCAN", "program": "our DFT code", "energy_above_hull_meV_per_atom": 0, "magnetic_order": "none"}, "notes_on_the_results": {"notes": ["Charges from +4 to −4 were calculated, in a supercell of 54 atoms whose images lie 12.0 Å apart. There, at one mean-value k-point, away from Γ, VASP relaxed 44 defect structures with PBEsol, and then, with r²SCAN, the best at each charge that the defect held. A relaxation stops, often at its first step in the second functional, once it is predicted to gain under 4 meV more in the first or 8 meV in the second, and that gain is counted. One that runs out of steps may have up to 50 meV left. The size correction (after Kumagai and Oba) uses a static permittivity of 13.6.", "Aligned by the mean electrostatic potential, HSE06's valence-band top lies 0.16 eV below r²SCAN's, and its conduction-band bottom 0.25 eV above r²SCAN's, whose gap is 0.94 eV with the supercell's settings. Unless it is said below, a deep level stays put while those edges move, so its depth changes by that edge's shift.", "With r²SCAN, VASP also relaxed the states that are stable or nearly so in a larger supercell, of 128 atoms whose images lie 16.0 Å apart, and corrected them likewise. That changed their energies by −0.08 eV at +1, +0.04 eV at 0 and −0.05 eV at −1. The results include those changes, while the structures, the relaxation that follows a capture and any other state's energy are the first cell's. Counting from the valence-band top, the first cell alone gave (0/−1) at 0.33 eV.", "At a charge of 0 the hole has a wide orbital made of the band's own states, so that hole's energy is counted from the valence-band top, and moves with it from r²SCAN to HSE06.", "At a charge of 0, with four unpaired electrons and 89% of the atoms' spin on one Mn, it has 4 As at 2.47 Å, where Ga had 4 As at 2.45 Å. At a charge of −1, with five unpaired electrons and 95% of the atoms' spin on one Mn, it has 4 As at 2.48 Å, where Ga had 4 As at 2.45 Å.", "The following capture's numbers are only for information, and aren't settled, since a carrier has a wide orbital, which so small a cell confines. At a charge of 0 the defect can capture an electron from the conduction-band bottom, which frees 1.11 eV. The atoms then move, by 1.1 amu^½ Å in mass-weighted distance, and give 0.10 eV to phonons, so the emission peaks at 1.01 eV. Of that relaxation, 0.02 eV is the correction for the cell's size, mostly for the ions' polarisation beyond it. The motion and its forces are only those within the cell. They relax too little within the cell for the phonons' energy to be told from noise, but by a classical estimate the band is 0.17 eV wide at half its height at 300 K. As it came, that energy is 27 meV, for a Huang–Rhys factor of 3.8, which is only for information. The two states' parabolas cross 2.5 eV up, which is the classical barrier to capture without light. Any error in HSE06's gap passes into these energies.", "With the Fermi level at the valence-band top, the formation energy is 2.01 eV at a charge of +2, 1.04 eV at +1, 3.64 eV at −2 and 6.45 eV at −3. By these runs those charges are never stable, and in a larger cell the defect may not keep them.", "Elemental Mn is taken as antiferromagnetic, body-centred cubic δ-Mn. That came out below α-Mn, the real form at room temperature, in the collinear magnetic orders that we calculated. With the Fermi level less than 0.08 eV below the conduction-band bottom its energy is below zero, so it would form until it had pushed the Fermi level back.", "The remaining notes are on the crystal's structure and ground state.", "At its size, the gap in r²SCAN is typically 20 to 40% too narrow, by our tests, and can be under half the real one."]}, "run_times": {"this_property": ["Our DFT code, r²SCAN single point (2 atoms, 6×6×6 k-mesh): 3 s on 4 vCPUs (AMD EPYC).", "Our DFT code, HSE06 single point with band energies (2 atoms, 7×7×7 k-mesh, bands at 1 k-point): 8 s on 16 vCPUs (AMD EPYC).", "Our DFT code, r²SCAN single point with band energies (2 atoms, 7×7×7 k-mesh, bands at 4 k-points): 4 s on 4 vCPUs (AMD EPYC).", "Our DFT code, r²SCAN DFPT Γ-point phonons, permittivity and Born charges with their ground state (2 atoms, 8×8×8 k-mesh, 8×8×8 k-mesh for the density and further k-points of its own for the field's response): 16 s on 4 vCPUs (Intel Xeon).", "pydefect, finite-size charge corrections, 48 runs: 2 to 3 s each on 4 vCPUs, summing to 1.7 min.", "Its runs, timed or not, include those on the perfect crystal, and any on an element, but not those behind its hull of competing phases."]}}